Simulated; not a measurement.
{"formula": "Sr2RuRhSi2", "space_group": "P-4m2", "property": "phonon-limited electrical resistivity", "method": {"name": "An attempt at harmonic phonons and their coupling to the electrons by linear response in r²SCAN, without spin–orbit coupling, and then at the Boltzmann equation, whose result our own script scales to the converged plasma energy", "program": "dft", "known_error": "In our tests it gave 0.35 to 1.6 times the measured resistivities of 37 compounds, and typically 0.85 times."}, "caution": "Some of these results are doubtful; see the notes after them.", "structure": {"cell": {"a": 4.175, "c": 8.55}, "sites": [["Sr", "2g", 0, 0.5, 0.2993], ["Ru", "1a", 0, 0, 0], ["Rh", "1b", 0.5, 0.5, 0], ["Si", "2g", 0, 0.5, 0.8684]], "relaxed_in": "r²SCAN", "starting_structure": "a calculated one from the Open Quantum Materials Database"}, "values": {"resistivity_300K_microohm_cm": null}, "ground_state": {"method": "r²SCAN", "program": "dft", "energy_above_hull_meV_per_atom": 0, "magnetic_order": "ferromagnetic"}, "notes_on_the_results": {"notes": ["No value is given. The ground state has moments, which a run in PBEsol didn't keep, and this calculation is of the crystal without them.", "The run's numbers follow all the same. They may be far off.", "The DFT code relaxed the crystal again in r²SCAN, where its volume is 0.7% larger. Linear response gave its harmonic phonons and their coupling to the electrons, on a mesh that stands for a supercell 12 Å wide. The electrons' smearing of 0.4 eV, with which the phonons were calculated, can hide a weak charge-density wave. For the sums over the Fermi surface, the phonons and their coupling were interpolated onto a much denser mesh.", "By the Boltzmann equation, phonons give a perfect crystal 38.1 μΩ cm at 300 K, as the inverse of its mean conductivity. It is 43.3 in the plane of a and b, and 30.6 along c.", "Carriers, in r²SCAN: a plasma energy of 3.24 eV, 0.84 states per eV per atom at the Fermi level, and a root mean square speed of 0.35 × 10⁶ m/s. The plasma energy is a root mean square over directions. It is 3.07 in the plane of a and b, and 3.56 along c. The density of states is averaged over much less than 0.1 eV, and a mean over that range differs from it.", "Scattering: λ = 0.35, and λ_tr = 0.37 with each collision counted by how much it turns the current. Half of λ_tr comes from phonons under 14.8 meV. The lifetime, by Drude's formula, is 12.2 fs.", "In μΩ cm, the resistivity is 1207 λ_tr over the square of the plasma energy in eV, times 0.94 for how fully 300 K excites the phonons, and times 0.95 for the rest: the current favours the states that scatter least, and the bands change within kT of the Fermi level. With only the temperature and the phonons' excitation changed, as in Ziman's formula, it rises by 0.373% per K at 300 K, and falls to 6.02 μΩ cm at 77 K, where that formula errs high. Half of the resistivity at 77 K comes from phonons under 12.3 meV.", "The mean free path, weighted by the current, is 5.14 nm. A square wire 8 nm wide along c, the best of three directions at right angles, would have 40.0 μΩ cm, if its walls scatter every electron diffusely. Wires in other directions may differ: in our two tests on cubic metals, they gave up to 7% more in NiAl, and about twice as much in ReO₃.", "By Drude's formula, the resistivity is scaled from the plasma energy on the Fermi surface's mesh to the converged one. The mean free path isn't scaled, and its change with the mesh isn't given. With an eighth of the points on the mesh for the Fermi surface, the resistivity comes out 4% higher, and changes by up to 5% along single directions, and the wire's differs by 4%. The full mesh's density of states is within 3% of the converged one. The phonons' own mesh wasn't refined. At q = (0, 0, 0.5), q = (0.5, 0, 0.5) and q = (0.5, 0.5, 0.5) in the reciprocal axes of the cell that is given, where a distortion would double the primitive cell, the phonons are merely interpolated, so an instability there could be missed.", "The Fermi level lies on a narrow peak, where the density of states is 48% above its mean over about 0.2 eV either way. The smeared phonons don't feel that peak, and scattering would wash it out, so λ may be too high.", "The remaining notes are on the crystal's structure and ground state.", "DFT often gives a metal weak moments that the real one lacks, so this one's may not be real."]}, "run_times": {"this_property": ["r²SCAN single point (6 atoms, 64 k-points): 6 s on 4 vCPUs (Intel Xeon).", "r²SCAN relaxation (6 atoms, 294 k-points, 6 steps): 19 s on 4 vCPUs (Intel Xeon).", "r²SCAN relaxation (6 atoms, 576 k-points, 4 steps): 14 s on 16 vCPUs (Intel Xeon).", "r²SCAN DFPT electron–phonon coupling with its ground state, Boltzmann resistivity and Eliashberg equations (6 atoms, 216 k-points, 8-point q-mesh, 4,096-point fine k- and q-mesh): 27 min on 16 vCPUs (Intel Xeon).", "Together these used 7.3 vCPU-hours."]}}